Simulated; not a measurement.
{"formula": "CuUBr6", "space_group": "C2", "property": "magnetic ground state among collinear orders", "method": {"name": "r²SCAN+U+rVV10 (U = 3 eV on Cu)", "program": "dft", "known_error": "It can choose the wrong order, or give one to a crystal that really has none, and on three antiferromagnets of divalent Cu in our tests, r²SCAN with a U made the strongest coupling 1.3 to 1.9 times the measured one."}, "notes": ["The moments are spins alone, and a site's is that within a sphere whose radius is about 0.4 of its atom's shortest bond.", "A label such as Br1 counts that element's sites, in the structure's order.", "The values with spin–orbit coupling rest on a further run, with no atom moved and the spins started along c. All the others leave it out. A small change in an actinide's spin doesn't show that the coupling matters little.", "A partly filled 5f shell has several states in r²SCAN, and a calculation can end in one that is up to 0.1 eV per atom above the lowest, with another gap and another ranking of the magnetic orders.", "The moments on uranium are the spins alone, without the orbital moment, which opposes the spin and is usually as large or larger. The real moments on uranium, and their order, may be quite different, or they may vanish.", "r²SCAN puts the filled 5f levels of uranium too high and the empty ones too low, so the real gap may be much wider than r²SCAN's, as it was by 1.5 to 2 eV in our tests of three dioxides.", "With spin–orbit coupling a gap in r²SCAN+U+rVV10 is usually too narrow, so it needn't be nearer the real one than the gap without."], "caution": "Some of these results are doubtful; see the notes after them.", "values": {"magnetic_order": "antiferromagnetic", "kind_of_order_is_decided_in_this_method": false, "net_moment_μB_per_formula_unit": 0.0, "site_moments_μB": {"U": [1.21, -1.21], "Br1": [0.04, -0.04], "Br2": [0.05, -0.05], "Br3": [0.04, -0.04]}, "with_spin_orbit": {"sizes_of_spin_moments_μB": {"U": 1.1}}, "without_it_on_the_same_k_points": {"sizes_of_spin_moments_μB": {"U": 1.21}}, "list_of_orders": [{"order": "the ground state's order (spins opposed in none of the U–U pairs at 6.45 Å, none at 6.66 Å and all at 6.77 Å)", "energy_meV_per_magnetic_atom": -0.5}, {"order": "spins opposed in none of the U–U pairs at 6.45 Å, all at 6.66 Å and half at 6.77 Å", "energy_meV_per_magnetic_atom": -0.4}, {"order": "spins opposed in all of the U–U pairs at 6.45 Å, all at 6.66 Å and half at 6.77 Å", "energy_meV_per_magnetic_atom": -0.3}, {"order": "spins opposed in all of the U–U pairs at 6.45 Å, none at 6.66 Å and none at 6.77 Å", "energy_meV_per_magnetic_atom": -0.3}, {"order": "parallel spins", "energy_meV_per_magnetic_atom": 0}]}, "structure": {"cell": {"a": 6.664, "b": 11.784, "c": 6.451, "beta": 101.66}, "sites": [["Cu", "2a", 0, 0, 0], ["U", "2b", 0, 0.0911, 0.5], ["Br", "4c", 0.2039, 0.9242, 0.7556], ["Br", "4c", 0.2107, 0.2496, 0.7415], ["Br", "4c", 0.2163, 0.5918, 0.7464]], "relaxed_in": "r²SCAN+U+rVV10 (U = 3 eV on Cu)", "starting_structure": "a guess, made by putting other elements into another crystal's structure, and relaxing or resizing it with learned potentials"}, "ground_state": {"method": "r²SCAN+U+rVV10", "program": "dft", "energy_above_hull_meV_per_atom": 0}, "notes_on_the_results": {"notes": ["By their coarse meshes of k-points, the list's energies can be several meV off.", "The lowest orders that were compared lie within 1 meV per magnetic atom of each other, so in this method the crystal would order only below about 10 K, if at all, unless other pairs of spins couple more strongly.", "The crystal's relaxation moved far from the starting structure.", "The magnetic order is undecided, since the lowest states are too close to rank with confidence. One of them has a net moment of 1.0 μB per formula unit, and the values are for another. Spins are parallel out to 6.66 Å, and opposed in all of the U–U pairs at 6.77 Å and in none at 8.29 Å. The spins form alternating (010) layers, 5.9 Å apart. With its spins parallel, the net moment is 1.00 μB per formula unit, which counts the spin outside the spheres too.", "This is the lowest state found from 11 collinear starts. The list's distances and energies, per U, are from rougher runs with fewer k-points, on the structure relaxed from parallel spins. With the full k-points, and relaxed only where that promised a gain, this state lies 0.3 meV per U below parallel spins. Relaxing this order promised next to no gain, so its structure is the one to which the parallel start relaxed. The gap depends on the order: in r²SCAN+U+rVV10 and on the same k-points, another state, with a net moment of 1.0 μB per formula unit, has a gap that is 0.06 eV narrower. In the rougher runs, an opposed order at −0.3 meV per U has a gap in r²SCAN+U+rVV10 that is 0.12 eV wider than parallel spins'. The list leaves out further states, from −0.1 up."]}}